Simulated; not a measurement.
{"step": "cyclo[CH2CH2CHCHCH]* → CpH* + H*", "abbreviations": {"CpH": "cyclopentadiene, C5H6"}, "face": "Ir(100)", "about": "Part of a network of reactions for the thermal atomic layer deposition of Ir on itself. The slab was cut from the crystal at rev-vdW-DF2's lattice (a = 3.859 Å), and is 7.7 Å thick, with its lowest 60% of atoms held. In rev-vdW-DF2 its surface energy is 22% above that of the lowest face that was tried, (111). In rev-vdW-DF2's tests of this slab with Cl, CO and an adatom, a finer k-mesh than the energies' moved an energy of adsorption by up to 0.009 eV (0.5%), a wider cell (where the site was the same) by 0.02 eV (0.9%), and more held layers by 0.06 eV (3.3%), where the percentages are of those energies' mean size. This face is as it was cut. A real clean Ir(100) takes on a denser, nearly hexagonal top layer, which many adsorbates undo, and which wasn't calculated.", "method": "Plane-wave PAW DFT in our DFT code. rev-vdW-DF2 made the structures and vibrations, from starts that learned potentials proposed, and r²SCAN+rVV10, optB88-vdW and RPBE are single points on those structures. optB88-vdW is close kin to rev-vdW-DF2, so their agreement shows little, and RPBE has no dispersion, so it binds large fragments too weakly. A star marks what is adsorbed. Each fragment is alone in its cell on a clean face, where a film that grows is crowded and rough. Energies are electronic, with no zero-point energy unless they say so. The slab is Ir80, with its lowest 48 atoms held, in a cell of 1.19 nm² by 25 Å, with a dipole correction. Its k-mesh is 2×2 shifted for structures and 3×3 shifted for energies, which are extrapolated from a Gaussian smearing of 0.2 eV. Each energy had a search for lower electronic states. rev-vdW-DF2's also tested for a magnet, and the other methods have spin only where it found one. Wavenumbers are with the slab held still, so by the reduced mass the stretch of a bond to one of its atoms is too low, by up to about half where that atom is much the lighter. Reactants and products are each at their lowest found, and apart, from runs that aren't among those timed here. Atoms count as bonded within 1.22 times the sum of their covalent radii plus 0.1 Å, and hollows of different stacking aren't told apart.", "search": "The learned potential PET-MAD began 18 scans and 40 guesses with the bonds half made, and refined the lowest, which it also tried at 24 other places. Another learned potential climbed from 32 copies of the lowest tops. DFT tried 2 of the lowest paths, and a lower one may exist. Moves between sites and conformers are taken to be faster than the step. One calculator jumped between all these structures, which is the likely cause of any warning on its trajectory's energy.", "known_errors": ["Against 15 barriers of small molecules on Ru, Rh, Ir and NiAl, derived from measurements (three are those of functionals that match molecular beams, one of them RPBE), the mean absolute error was 0.41 eV (46% of the mean size) in rev-vdW-DF2, 0.50 (55%) in r²SCAN+rVV10, 0.35 (39%) in optB88-vdW and 0.16 (18%) in RPBE. On average rev-vdW-DF2 put the 7 from the gas 0.56 eV (77%) too low, the 5 splittings on the surface 0.29 eV (31%) too low and the 3 recombinations 0.28 eV (22%) too high. In rev-vdW-DF2, 29 differences between them of over 0.2 eV (0.87 on average) were 58% off, and 86% had the right sign. So rev-vdW-DF2 missed our pass mark (0.2 eV and 25%, with differences under 50% off and 85% right in sign). RPBE met it. Trends between faces are barely tested. No measured case had a halogen, a precursor or a large ligand, or was on Mo or a silicide.", "A random 162 steps were searched again on PET-MAD alone, about three times as hard and from another seed. In rev-vdW-DF2 its top was over 0.1 eV lower (about 14% of a typical barrier) in 24, and that much higher in 11. Only 10 of the lower ones were converged saddles that lead to the products, and those were at most 0.5 eV lower.", "As a test of the program alone, VASP made r²SCAN+rVV10 single points on the same structures for 1099 steps of smaller fragments without spin. Its barriers differed from our DFT code's by a mean 0.004 eV (0.6% of their mean size), and by at most 0.03."], "outcome": "The top is a saddle that was converged on DFT's forces, with a negative curvature along its mode. DFT relaxations from its two sides gave the structures before and after it. Those could stop at 0.05 eV/Å, so either may be a shelf and no true minimum.", "top_above_the_reactants_eV": {"rev-vdW-DF2": 0.12, "r²SCAN+rVV10": 0.1, "optB88-vdW": 0.19, "RPBE": 0.2, "range": "0.10 eV, 66% of their mean size (0.09 eV without RPBE)"}, "reaction_energy_eV": {"rev-vdW-DF2": -0.82, "r²SCAN+rVV10": -0.92, "optB88-vdW": -0.76, "RPBE": -0.69, "range": "0.23 eV, 29% of their mean size (0.16 eV without RPBE)", "signs": "agree"}, "rates": {"about": "By transition-state theory, at kT/h over the highest in free energy of the top and the two sides, with no tunnelling, diffusion or count of equivalent paths. Where two fragments meet, a constant is per site, and is to be multiplied by both coverages. The adsorbate's atoms vibrate harmonically on a rigid slab, with imaginary modes and those under 50 cm⁻¹ raised to that, which understates the entropy of what is loosely bound.", "°C": [200, 300, 400], "forward": {"rev-vdW-DF2_zero_point_change_to_the_top_eV": -0.1, "rev-vdW-DF2_prefactor_over_the_top_at_300_°C_per_s": "6.9e+12", "log10_rate_constant_per_s": {"rev-vdW-DF2": [12.5, 12.7, 12.7], "r²SCAN+rVV10": [12.8, 12.9, 12.9], "optB88-vdW": [11.8, 12.1, 12.2], "RPBE": [11.7, 12.0, 12.2], "range": [1.1, 0.9, 0.7], "range_without_RPBE": [1.0, 0.8, 0.7]}}, "backward": {"rev-vdW-DF2_zero_point_change_to_the_top_eV": 0.0, "rev-vdW-DF2_prefactor_over_the_top_at_300_°C_per_s": "1.1e+13", "log10_rate_constant_per_s": {"rev-vdW-DF2": [3.0, 4.8, 6.0], "r²SCAN+rVV10": [2.2, 4.1, 5.5], "optB88-vdW": [3.0, 4.8, 6.0], "RPBE": [3.5, 5.2, 6.4], "range": [1.3, 1.1, 0.9], "range_without_RPBE": [0.8, 0.7, 0.5]}}}, "in_rev-vdW-DF2": {"apart": {"cyclo[CH2CH2CHCHCH]*": "C to 1 Ir (×3); H to 1 Ir", "CpH*": "C to 1 Ir (×4)", "H*": "H to 2 Ir"}, "along_the_path": {"before": {"eV_against_the_top_on_the_structures_mesh": -0.12, "parting_C5–H6_Å": 1.17, "bonded": "C to 1 Ir (×3); H to 1 Ir"}, "top": {"eV_against_the_top_on_the_structures_mesh": 0.0, "parting_C5–H6_Å": 1.43, "bonded": "C to 1 Ir (×4); H to 1 Ir"}, "after": {"eV_against_the_top_on_the_structures_mesh": -0.64, "parting_C5–H6_Å": 2.4, "bonded": "C to 1 Ir (×4); H to 2 Ir"}}, "at_the_top": {"bonds_to_the_slab_Å": {"C1–Ir(s)": [2.14], "C3–Ir(s)": [2.15], "C5–Ir(s)": [2.35], "H6–Ir(s)": [1.68], "C11–Ir(s)": [2.15]}, "own_bonds_Å": {"C1–C3": 1.51, "C3–C5": 1.52, "C5–C8": 1.53, "C1–C11": 1.5, "C8–C11": 1.53}, "bader_charge_e": -0.1, "bader_charges_e": {"C1": -0.11, "C3": -0.1, "C5": -0.09, "C8": 0.05, "C11": -0.1}, "work_function_eV": {"clean": 5.81, "with_it": 4.88}, "d_band_centre_of_the_bonded_atoms_when_clean_eV": -2.02, "largest_move_of_a_slab_atom_Å": 0.09, "wavenumbers_cm-1": "702i 131 140 169 271 380 428 453 531 614 696 710 843 865 878 898 913 944 991 1008 1027 1116 1136 1163 1186 1213 1255 1276 1415 1913 2853 2950 2964 2982 2998 3007", "structure_Å": "C1 0.00 0.00 1.99; H2 -0.51 -0.73 2.64; C3 1.51 -0.04 2.02; H4 1.95 -0.82 2.66; C5 1.97 1.37 2.32; H6 2.93 2.13 1.56; H7 2.82 1.38 3.01; C8 0.74 2.14 2.81; H9 0.65 1.97 3.91; H10 0.80 3.23 2.65; C11 -0.41 1.44 2.10; H12 -1.40 1.60 2.55; Ir(s) -0.59 -0.65 0.03; Ir(s) 2.11 -0.65 0.05; Ir(s) 2.14 2.08 0.08; Ir(s) -0.62 2.05 0.05"}}, "run_times": ["a search for a fragment's poses with the learned potential PET-MAD (92 atoms): 541 s on 16 vCPUs (AMD EPYC).", "a search for a step's saddles with the learned potential PET-MAD (92 atoms): 692 s on 16 vCPUs (AMD EPYC).", "rev-vdW-DF2 search for a saddle and its ends in our DFT code, with the learned potential PET-MAD choosing the steps (92 atoms): 1,065 s on 16 vCPUs (AMD EPYC).", "rev-vdW-DF2 relaxation of a slab in our DFT code (80 atoms): 58 s on 16 vCPUs (Intel Xeon).", "rev-vdW-DF2 single point on a slab in our DFT code, with a search for lower electronic states, 3 runs (80 to 92 atoms): 29 to 641 s each on 16 vCPUs (AMD EPYC).", "r²SCAN+rVV10 single point on a slab in our DFT code, with a search for lower electronic states, 2 runs (80 to 92 atoms): 193 to 317 s each on 16 vCPUs (AMD EPYC).", "optB88-vdW single point on a slab in our DFT code, with a search for lower electronic states, 2 runs (80 to 92 atoms): 49 to 135 s each on 16 vCPUs (AMD EPYC, Intel Xeon).", "RPBE single point on a slab in our DFT code, with a search for lower electronic states, 2 runs (80 to 92 atoms): 56 to 67 s each on 16 vCPUs (AMD EPYC).", "searches for saddles and their ends with a learned potential, and not DFT (92 atoms): 14 s on one shared H100.", "rev-vdW-DF2 force constants of an adsorbate by finite differences in our DFT code, 2 runs (92 atoms): 1,075 to 1,812 s each on 16 vCPUs (AMD EPYC, Intel Xeon)."]}